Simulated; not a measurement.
{"formula": "GeS2", "space_group": "P4_2/nmc", "property": "point defect", "of": {"defect": "As on Ge's site"}, "method": {"name": "r²SCAN+rVV10 supercell at one k-point, searched from several starting structures in PBEsol, corrected for its size, and set against HSE06's band edges", "program": "VASP 6.6.1, with our DFT code for the band edges and the permittivity, and pydefect 0.10.1 for the correction"}, "notes": ["Charges from +1 to −1 were calculated, in a supercell of 48 atoms whose images lie 9.8 Å apart. There, at one mean-value k-point, away from Γ, VASP relaxed ten defect structures with PBEsol, and then, with r²SCAN+rVV10, the best at each charge that the defect held. A relaxation stops, often at its first step in the second functional, once it is predicted to gain under 4 meV more in the first or 8 meV in the second, and that gain is counted. One that runs out of steps may have up to 50 meV left. The size correction (after Kumagai and Oba) uses a static permittivity of 5.2 to 10.1 by axis.", "The remaining notes are on the crystal's structure and ground state.", "A real form can lie above another if it is made at high pressure or temperature. DFT can also misrank two forms, as r²SCAN puts rutile above anatase, and hcp Co above bcc.", "The gap in r²SCAN+rVV10 is typically 20 to 30% too narrow, by our tests."], "caution": "Some of these results are doubtful; see the notes after them.", "structure": {"origin_choice": 2, "cell": {"a": 3.476, "c": 11.006}, "sites": [["Ge", "2a", 0.75, 0.25, 0.75], ["S", "4d", 0.25, 0.25, 0.1221]], "relaxed_in": "r²SCAN+rVV10", "starting_structure": "a calculated one from the Materials Project"}, "values": {"host_band_gap_eV": 2.26, "stable_charges": [1, 0, -1], "transition_levels": [{"charges": "+1/0", "above_valence_band_eV": 1.1, "below_conduction_band_eV": 1.16}, {"charges": "0/-1", "above_valence_band_eV": 1.33, "below_conduction_band_eV": 0.94}], "formation_energy_with_fermi_level_at_valence_band_top_eV": {"+1": 0.11, "0": 1.21, "-1": 2.53}, "formation_energy_with_fermi_level_in_mid_gap_eV": 1.21, "growth_for_these_energies": {"favours_the_defect": "most", "chemical_potentials_from_elements_at_0_K_eV": {"As": -0.43, "Ge": -1.12}, "in_equilibrium_with": ["elemental S", "solid As₂S₃ from the Materials Project"]}, "unpaired_electrons": {"+1": 0, "0": 1, "-1": 0}, "capture_of_a_carrier": {"charge_before": 1, "captures": "electron", "zero_phonon_line_eV": 1.16, "relaxation_energy_eV": 0.59, "mean_phonon_energy_meV": 37, "huang_rhys_factor": 15.9, "classical_barrier_to_nonradiative_capture_eV": 0.14, "emission_peak_if_radiative_eV": 0.57, "emission_width_at_300_K_eV": 0.45}}, "ground_state": {"method": "r²SCAN+rVV10", "program": "our DFT code", "energy_above_hull_meV_per_atom": 26, "magnetic_order": "none"}, "notes_on_the_results": {"notes": ["Aligned by the mean electrostatic potential, HSE06's valence-band top lies 0.46 eV below r²SCAN+rVV10's, and its conduction-band bottom 0.25 eV above r²SCAN+rVV10's, whose gap is 1.56 eV with the supercell's settings. Unless it is said below, a deep level stays put while those edges move, so its depth changes by that edge's shift.", "At a charge of +1, it has 4 S at 2.20 Å, where Ge had 4 S at 2.24 Å. At a charge of 0, with one unpaired electron and 82% of the atoms' spin on three S and one As, it has 4 S at 2.27 to 2.40 Å, where Ge had 4 S at 2.24 Å. At a charge of −1, it has 4 S at 2.32 to 2.59 Å, where Ge had 4 S at 2.24 Å.", "At a charge of +1 the defect can capture an electron from the conduction-band bottom, which frees 1.16 eV. The atoms then move, by 4.1 amu^½ Å in mass-weighted distance, and give 0.59 eV to phonons, so the emission peaks at 0.57 eV. Of that relaxation, 0.10 eV is the correction for the cell's size, mostly for the ions' polarisation beyond it. The motion and its forces are only those within the cell. By the forces that set off that motion, the phonons' mean energy is 37 meV, and so the Huang–Rhys factor is 16. That makes the band 0.35 eV wide at half its height in the cold, and 0.45 eV at 300 K. The two states' parabolas cross 0.14 eV up, which is the classical barrier to capture without light. Any error in HSE06's gap passes into these energies. Stiff modes rule the phonons' mean energy, so the Huang–Rhys factor is a lower bound. In our tests in GaN, this method's emission peaks were 0.15 to 0.9 eV too low.", "The charge 0 is stable by only 0.11 eV, which is within this method's error, so it may not be stable at all. Only the nearest neighbours are listed, so longer bonds may be left out.", "The remaining notes are on the crystal's structure and ground state.", "The crystal lies 26 meV per atom above another structure of this formula, a measured one (COD 1528803) in space group I-42d, whose strongest bonds, judged by their lengths, form a three-dimensional network."], "on_the_method": {"known_error": "Twenty donors' levels were 0.15 eV from measured ones on average, but the seven deeper than 0.1 eV were 0.4 off and the worst 1.4; formation energies were 0.5 eV off for Schottky and Frenkel pairs, nearly all in halides, and a like calculation of neutral oxygen vacancies was 0.8 eV off."}}, "run_times": {"this_property": ["Our DFT code, r²SCAN single point, 2 runs (6 atoms): 6 s (64 k-points) and 7 s (288 k-points) on 4 vCPUs (AMD EPYC).", "Our DFT code, r²SCAN single point with band energies, 2 runs (6 atoms, 64 k-points): 7 s (bands at 21 k-points) and 8 s (bands at 67 k-points) on 4 vCPUs (AMD EPYC).", "Our DFT code, HSE06 single point with band energies (6 atoms, 98 k-points, bands at 4 k-points): 30 s on 16 vCPUs (AMD EPYC).", "Our DFT code, r²SCAN single point with band energies (6 atoms, 144 k-points, bands at 4 k-points): 6 s on 4 vCPUs (AMD EPYC).", "Our DFT code, r²SCAN DFPT Γ-point phonons, permittivity and Born charges with their ground state (6 atoms, 128 k-points, 432-point k-mesh for the density and further k-points of its own for the field's response): 29 s on 16 vCPUs (AMD EPYC).", "pydefect, finite-size charge corrections, 10 runs: 2 to 3 s each on 4 vCPUs (AMD EPYC), summing to 23 s.", "Its runs, timed or not, include those on the perfect crystal, and any on an element, but not those behind its hull of competing phases."]}}